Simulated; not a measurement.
{"formula": "Na2SrGeS4", "space_group": "R3c", "property": "the band gap in LAK, TASK, mTASK or HLE17, semilocal stand-ins for a hybrid", "method": {"name": "a meta-GGA made for gaps, starting from the crystal as relaxed in r²SCAN", "program": "VASP 6.6.1", "settings": {"functional": "HLE17"}, "run_in": "HLE17", "in_general": "Each meta-GGA is self-consistent on the ground state's structure and magnetic order, without spin–orbit coupling. Against measured gaps, our mean signed errors for s–p semiconductors and for insulators over 4.5 eV were: TASK +0.1 and −0.5 eV, mTASK +0.4 and +0.5, LAK −0.2 and −2.4, HLE17 −0.3 and −1.7, and r²SCAN −0.6 and −2.5. All were low for oxides with empty d shells, and TASK averaged −0.7 in oxides and fluorides. VASP gives the levels, and our own scripts find the band edges. Any check in GPAW calls Libxc through a wrapper of our own for LAK and HLE17, and makes some of its PAW files afresh.", "caveats": ["HLE17's authors scaled its exchange and correlation empirically, partly to match semiconductors' measured band gaps, and this crystal may have been among those used."]}, "structure": {"cell": {"a": 23.673, "c": 6.948}, "sites": [["Na", "18b", 0.0064, 0.4648, 0], ["Na", "18b", 0.0673, 0.358, 0.8134], ["Sr", "18b", 0.145, 0.0103, 0.2739], ["Ge", "18b", -0.0003, 0.191, 0.7778], ["S", "18b", 0.002, 0.2532, 0.5322], ["S", "18b", 0.0082, 0.1064, 0.6821], ["S", "18b", 0.0741, 0.2534, 0.9915], ["S", "18b", 0.1852, 0.4258, 0.6112]], "relaxed_in": "r²SCAN", "starting_structure": "a measured one from the Crystallography Open Database"}, "values": {"band_gap_in_HLE17_in_eV": 3.23, "excess_of_the_least_direct_gap_over_the_band_gap_in_HLE17_in_eV": 0}, "notes_on_the_results": {"notes": ["Band gap in HLE17, by VASP, on the structure that r²SCAN gave: 3.23 eV, direct, at Γ.", "Band gap in r²SCAN itself, by our DFT code in the ground state: 3.18 eV, direct, at Γ."]}, "run_times": {"this_calculation": ["VASP, HLE17 ground state and band-edge search (48 atoms, 8 k-points): 92 min on 16 vCPUs (AMD EPYC)."]}}